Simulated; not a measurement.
{"formula": "LaRu4P12", "space_group": "Im-3", "property": "relaxed structure and ground state", "method": {"name": "AM05", "program": "VASP 6.6.1", "in_general": "The crystal is relaxed with density functional theory in VASP, a plane-wave PAW code, using AM05, a GGA functional, with spin. DFT starts from a learned potential's guess (PET-MAD or PET-OMat) where that lies near the starting structure, and from the starting structure too where the guess goes far. A few collinear magnetic orders are tried wherever a moment survives, and the relaxation keeps the starting symmetry unless such an order lowers it. All this is at 0 K, for perfectly ordered crystals, without zero-point energy, spin–orbit coupling, a Hubbard U or long-range dispersion forces. VASP gives the energies, forces and stresses, and our own optimiser moves the atoms and the cell, with the stress corrected for the finite cutoff."}, "values": {"volume_Å3_per_atom": 15.12, "density_g_per_cm3": 5.91, "formation_energy_eV_per_atom": -0.778, "band_gap_eV": 0.0, "magnetic_order": "none"}, "structure": {"cell": {"a": 8.011}, "sites": [["La", "2a", 0, 0, 0], ["Ru", "8c", 0.25, 0.25, 0.25], ["P", "24g", 0, 0.1451, 0.3578]], "relaxed_in": "AM05", "starting_structure": "a calculated one from the Materials Project", "before_relaxation": {"space_group": "Im-3", "cell": {"a": 8.08}, "sites": [["La", "2a", 0, 0, 0], ["Ru", "8c", 0.25, 0.25, 0.25], ["P", "24g", 0, 0.1437, 0.3586]]}}, "notes_on_the_results": {"notes": ["Relaxed LaRu₄P₁₂: space group Im-3, 17 atoms in the primitive cell, 15.12 Å³ per atom, 5.91 g/cm³", "Neighbours: La has 12 P at 3.09 Å and 8 Ru at 3.47 Å. Ru has 6 P at 2.34 Å and 2 La at 3.47 Å [RuP₆ octahedron, angles 82 to 98°]. P has 2 P at 2.28 and 2.33 Å, 2 Ru at 2.34 Å and 1 La at 3.09 Å.", "Formation energy: −0.778 eV per atom, from double hcp La (space group P6_3/mmc), hcp Ru (space group P6_3/mmc) and black P (space group Cmce; measured enthalpies usually start from red P or else from white P, which lies higher).", "Magnetism: no moments survive from a start with parallel spins.", "Band gap (AM05): none, so it is a metal. The density of states at the Fermi level, averaged over about 0.1 eV, is 0.27 per eV per atom."]}, "run_times": {"this_calculation": ["VASP, AM05 single point, 2 runs (17 atoms): 46 s (3×3×3 k-mesh, spin-polarised, light settings) and 51 s (6×6×6 k-mesh) on 32 vCPUs (Intel Xeon).", "The learned potential PET-OMat, finite-difference Hessian to precondition DFT's relaxation (17 atoms): 7 s on 4 vCPUs (AMD EPYC).", "VASP, AM05 relaxation (17 atoms, 5×5×5 k-mesh, 4 steps): 1.7 min on 32 vCPUs (Intel Xeon).", "VASP, AM05 single point with band energies (17 atoms, 6×6×6 k-mesh, bands at 35 k-points): 90 s on 32 vCPUs (Intel Xeon).", "Together these used 2.6 vCPU-hours."]}}